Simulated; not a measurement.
{"formula": "NaH3Se2O6", "space_group": "P2_1/c", "property": "relaxed structure and ground state", "method": {"name": "PBEsol", "program": "VASP 6.6.1", "in_general": "The crystal is relaxed with density functional theory in VASP, a plane-wave PAW code, using PBEsol, a GGA functional, with spin. DFT starts from a learned potential's guess (PET-MAD or PET-OMat) where that lies near the starting structure, and from the starting structure too where the guess goes far. A few collinear magnetic orders are tried wherever a moment survives, and the relaxation keeps the starting symmetry unless such an order lowers it. All this is at 0 K, for perfectly ordered crystals, without zero-point energy, spin–orbit coupling, a Hubbard U or long-range dispersion forces. VASP gives the energies, forces and stresses, and our own optimiser moves the atoms and the cell, with the stress corrected for the finite cutoff.", "caveats": ["In the real crystal, each H lies in one of two places at random. Here a third of them lie midway between those places, and the rest in one of them."]}, "values": {"volume_Å3_per_atom": 11.75, "density_g_per_cm3": 3.3, "formation_energy_eV_per_atom": -1.111, "band_gap_eV": 4.23, "least_direct_gap_eV": 4.44, "magnetic_order": "none"}, "structure": {"cell": {"a": 5.76, "b": 4.785, "c": 11.583, "beta": 117.96}, "sites": [["Na", "2a", 0, 0, 0], ["H", "2b", 0.5, 0, 0], ["H", "4e", 0.2705, 0.0314, 0.6715], ["Se", "4e", 0.3313, 0.6106, 0.8315], ["O", "4e", 0.1405, 0.7032, 0.1953], ["O", "4e", 0.3411, 0.6886, 0.4578], ["O", "4e", 0.3513, 0.2088, 0.648]], "relaxed_in": "PBEsol", "starting_structure": "a calculated one from the Materials Cloud three-dimensional crystals database, as copied in the data set Massive Atomic Diversity", "before_relaxation": {"space_group": "P2_1/c", "cell": {"a": 5.742, "b": 4.739, "c": 11.572, "beta": 118.09}, "sites": [["Na", "2a", 0, 0, 0], ["H", "2b", 0.5, 0, 0], ["H", "4e", 0.2693, 0.029, 0.672], ["Se", "4e", 0.331, 0.6072, 0.8315], ["O", "4e", 0.1386, 0.7033, 0.1956], ["O", "4e", 0.3416, 0.6914, 0.4582], ["O", "4e", 0.3522, 0.2077, 0.6484]]}}, "notes_on_the_results": {"notes": ["Relaxed NaH₃Se₂O₆: space group P2_1/c, 24 atoms in the primitive cell, 11.75 Å³ per atom, 3.30 g/cm³", "Neighbours: Na has 6 O (2 at 2.39, 2 at 2.41 and 2 at 2.46 Å) [NaO₆ octahedron, angles 82 to 98°]. H1 has 2 O at 1.21 Å (180° apart). H2 has 1 O at 1.06 Å, and faces 1 O at 1.45 Å (O–H···O 175°). Se has 3 O (1 at 1.69, 1 at 1.73 and 1 at 1.79 Å) [SeO₃ trigonal pyramid]. O1 has 1 H at 1.45 Å on another atom, 1 Se at 1.69 Å and 1 Na at 2.46 Å. O2 has 1 H at 1.21 Å, 1 Se at 1.73 Å and 1 Na at 2.41 Å. O3 has 1 H at 1.06 Å, 1 Se at 1.79 Å and 1 Na at 2.39 Å.", "Formation energy: −1.111 eV per atom, from bcc Na (space group Im-3m), H₂ molecules, trigonal Se (space group P3_121) and O₂ molecules.", "Magnetism: no moments survive from a start with parallel spins.", "Band gap (PBEsol): 4.23 eV, indirect, from Γ to a point near k = (0.5, 0.19, 0). The least direct gap is 4.44 eV, at a point near k = (0.5, 0.21, 0). Here k is in the reciprocal axes of the conventional cell."]}, "run_times": {"this_calculation": ["The learned potential PET-MAD, first guess at the structure, which DFT may not use (24 atoms): 14 s on 4 vCPUs (AMD EPYC).", "VASP, PBEsol single point, 2 runs (24 atoms): 22 s (18 k-points, spin-polarised, light settings) and 55 s (80 k-points) on 32 vCPUs.", "The learned potential PET-OMat, finite-difference Hessian to precondition DFT's relaxation (24 atoms): 11 s on 4 vCPUs (AMD EPYC).", "VASP, PBEsol relaxation (24 atoms, 18 k-points, 7 steps): 2.6 min on 32 vCPUs (Intel Xeon).", "VASP, PBEsol single point with band energies (24 atoms, 36 k-points, bands at 154 k-points): 3.0 min on 32 vCPUs (AMD EPYC).", "Together these used 3.7 vCPU-hours."]}}